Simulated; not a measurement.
{"formula": "ZnO", "crystal": "ZnO", "space_group": "P6_3mc", "property": "how much a point defect lowers the lattice thermal conductivity", "of": {"defect": "a vacancy on O's site", "site": "2b (0.3333, 0.6667, 0.3793)", "charge": 2, "unpaired_electrons": 0, "masses_amu": {"O": 16.0}, "1e20_per_cm3_as_percent_of_the_atoms": 0.12}, "series": ["Defects on O's site in ZnO, at a charge of +2, as scatterers of heat", "A vacancy on O's site in ZnO, at each charge, as a scatterer of heat", "A vacancy on O's site in different crystals, at a charge of +2, as a scatterer of heat"], "method": {"programs": "VASP 6.6.1 for the forces, phono3py 4.13 for three-phonon scattering and the Boltzmann equation, FourPhonon 1.3 for four-phonon scattering, and our own scripts for the sum over the three lowest branches, isotope scattering (by Tamura's formula), relaxations, force constants and T-matrix", "steps": ["The defect was relaxed in r²SCAN from only 3 starting structures, which ended within 0.01 eV of each other, and the lowest was kept, so a lower structure may have been missed. Its charge and spin were chosen to give a closed shell, and we haven't checked that this charge is the stable one at any Fermi level.", "It was relaxed in r²SCAN in supercells of 72 and 192 sites, and from r²SCAN's structure in HSE06 and in PBEsol in 72, each at that method's own lattice constants, in a uniform background charge. Since one k-point can distort a defect in the small supercell, r²SCAN relaxed it there with 3 symmetric ones, and the force that one alone then leaves was taken out of the other two methods' relaxations. Its distances and stretching constants are given for the large supercell in r²SCAN, and for the small one in the other two.", "In each of those, force constants were calculated for the first neighbours of the vacant site, and for any far-moved or spin-bearing atoms and their neighbours, by moves of ±0.02 Å, with symmetry used for equivalent atoms. In r²SCAN's small supercell that was done for the nearest 17 atoms, out to about the second neighbours, and every method takes the outer ones' part from there. HSE06 and PBEsol take the change from the small supercell to the large one from r²SCAN. Further out, to about 9 Å, the change in the force constants comes from the defect's strain and the pure crystal's third-order constants.", "Each phonon's rate of scattering is the T-matrix's, which holds to all orders for one defect in an endless crystal (after Mingo and others, 2010). It's averaged over the defect's orientations, multiplied by the concentration, and added to the phonon's other rates. A rate that is given for a frequency is a weighted mean over the phonons within about 12% of it, each scaled to it as the fourth power (or within about 20% and as the square, for the pure crystal's). So near a sharp resonance it can be far from the rate at that very frequency. Mass and bonds interfere, so their separate parts don't add up to the whole. A resonance here is a frequency at which one scattering channel's phase shift rises through an odd multiple of π/2, where that channel scatters as strongly as it can. It may be sharp or very broad, and is counted only if the shift goes on by at least 0.1π before it falls back. The shifts are found with the crystal's spectrum smoothed over about 0.2% of its highest frequency, so a resonance that needs a sharper feature of that spectrum, such as a flat band's edge, isn't counted. In 200 tests on coarser grids of frequencies and wavevectors, 96% gave the same result within 3%. In the others the lowest resonance moved by up to 60%, or was found on only one grid.", "The pure crystal was relaxed in each method, at 0 K and with no thermal expansion. HSE06's was relaxed in r²SCAN with the hybrid's change in the forces and stress added, as found in a supercell of 72 atoms.", "Its harmonic force constants come from moving each atom by ±0.02 Å, in r²SCAN in a supercell of 192 atoms. HSE06's and PBEsol's are those, plus the method's own difference from r²SCAN in 72 atoms. Each supercell has one k-point, away from Γ, and a cutoff of 420 eV. The dipoles' long-range part has VASP's Born charges in PBEsol, and the electronic permittivity in r²SCAN from our DFT code. It's multiplied by 1.09 in HSE06 and 0.88 in PBEsol, as fitted to their distant force constants.", "Its third- and fourth-order constants were fitted to the forces in small, randomly shaken supercells, in r²SCAN and in PBEsol. HSE06 has no fit of its own. It takes r²SCAN's, with the third order multiplied by 0.94, the ratio of the two methods' cubic forces in one shaken supercell.", "The conductivity is the lattice's alone, with three-phonon, four-phonon and natural isotope scattering, and is a mean over directions unless one is named. Relaxation times were summed over a mesh of 10,625 wavevectors, except in the three lowest branches, which our own script summed over 6,000 distinct ones that crowd towards Γ. There the three- and four-phonon rates are interpolated, with the three-phonon ones near Γ calculated on meshes two and four times as fine. For longer waves than were calculated, both are taken to fall as the square of the frequency. What the full solution of the Boltzmann equation adds to the relaxation times' result was taken from a mesh of 2,025 wavevectors, and the tunnelling between branches was added."], "known_error": "This method missed our pass mark against measurements at 300 K. For 11 impurities that give few free carriers, r²SCAN's added thermal resistivity is typically off by a factor of 1.6, either way, where the mark was 1.5. The worst three are off by 2.5 to 3, and the conductivity itself typically by 22%. Of 21 pairs of their samples that differ clearly, 15 are in the right order. A twelfth impurity gave no result. No oxide is in that check. It's much worse for dopants that give free carriers. For five in Si, 3C-SiC and GaN, the measured added resistivity is typically four times r²SCAN's, and can be far more, probably because the carriers' own scattering is left out. So these values aren't those of a crystal with that many free carriers. The change in the force constants is cut off beyond the nearest atoms, in every method alike. Against r²SCAN's own forces for a frozen sound wave, on ten dopants, that put the bonds' part of the scattering off by about 10% in the middle of the acoustic band, and by a typical factor of 1.5 (2.7 at worst) at the lowest frequencies tested, either way. Against published calculations of 12 defects, r²SCAN's added resistivity is within 40% for nine. For three shallow dopants it's about two to four times smaller than theirs, which we haven't explained."}, "results": {"r²SCAN": {"mean_conductivity_at_300_K_without_free_carriers_W_per_m_K": {"pure": 45.6, "1e17 per cm³": 45.5, "1e18 per cm³": 44.8, "1e19 per cm³": 40.2, "1e20 per cm³": 25.3, "1e21 per cm³": 9.43}, "defects_per_cm3_that_lower_it_by": {"a tenth": 8e+18, "half": 1.4e+20}, "with_1e20_defects_per_cm3": {"fall_at_300_K_percent": 45, "added_thermal_resistivity_at_300_K_m_K_per_kW": 18, "other_conductivities_W_per_m_K": {"across c, at 300 K": {"pure": 44.1, "with_defects": 24.5}, "along c, at 300 K": {"pure": 48.6, "with_defects": 26.9}, "at 200 K": {"pure": 77.9, "with_defects": 34.9}, "at 400 K": {"pure": 31.5, "with_defects": 19.8}, "at 600 K": {"pure": 18.9, "with_defects": 13.6}, "with boundaries that limit free paths to 20 nm, at 300 K": {"pure": 11.0, "with_defects": 8.45}, "with boundaries that limit free paths to 100 nm, at 300 K": {"pure": 22.2, "with_defects": 14.1}, "with boundaries that limit free paths to 1000 nm, at 300 K": {"pure": 36.3, "with_defects": 20.0}}, "below_which_half_of_the_heat_is_carried_by_relaxation_times_at_300_K": {"frequency_THz": {"pure": 2.4}, "free_path_nm": {"pure": 98}}, "mean_scattering_rates_of_phonons_at_300_K_per_ns": {"1.5 THz": {"by_the_defects": 9.8, "in_the_pure_crystal": 14}, "2 THz": {"by_the_defects": 59, "in_the_pure_crystal": 22}, "3 THz": {"by_the_defects": 92, "in_the_pure_crystal": 72}, "4 THz": {"by_the_defects": 70, "in_the_pure_crystal": 120}}}, "lowest_resonance": {"frequency_THz": 2.2}, "the_neighbours_of_the_empty_site": [{"to": "3 Zn", "distance_Å": 2.42}, {"to": "1 Zn", "distance_Å": 2.51}], "O's_neighbours_in_the_pure_crystal": [{"to": "3 Zn", "distance_Å": 1.97, "stretching_constant_eV_per_Å2": 6.0}, {"to": "1 Zn", "distance_Å": 1.98, "stretching_constant_eV_per_Å2": 5.6}]}, "HSE06": {"mean_conductivity_at_300_K_without_free_carriers_W_per_m_K": {"pure": 51.5, "1e17 per cm³": 51.5, "1e18 per cm³": 50.8, "1e19 per cm³": 45.8, "1e20 per cm³": 29.0, "1e21 per cm³": 11.0}, "defects_per_cm3_that_lower_it_by": {"a tenth": 8.6e+18, "half": 1.4e+20}, "with_1e20_defects_per_cm3": {"fall_at_300_K_percent": 44, "added_thermal_resistivity_at_300_K_m_K_per_kW": 15, "other_conductivities_W_per_m_K": {"across c, at 300 K": {"pure": 50.4, "with_defects": 28.6}, "along c, at 300 K": {"pure": 53.7, "with_defects": 29.9}, "at 200 K": {"pure": 88.8, "with_defects": 40.8}, "at 400 K": {"pure": 35.4, "with_defects": 22.5}, "at 600 K": {"pure": 21.1, "with_defects": 15.4}, "with boundaries that limit free paths to 20 nm, at 300 K": {"pure": 11.0, "with_defects": 8.43}, "with boundaries that limit free paths to 100 nm, at 300 K": {"pure": 22.6, "with_defects": 14.4}, "with boundaries that limit free paths to 1000 nm, at 300 K": {"pure": 39.1, "with_defects": 21.6}}, "below_which_half_of_the_heat_is_carried_by_relaxation_times_at_300_K": {"frequency_THz": {"pure": 2.3}, "free_path_nm": {"pure": 140}}, "mean_scattering_rates_of_phonons_at_300_K_per_ns": {"1.5 THz": {"by_the_defects": 7.2, "in_the_pure_crystal": 11}, "2 THz": {"by_the_defects": 39, "in_the_pure_crystal": 18}, "3 THz": {"by_the_defects": 110, "in_the_pure_crystal": 66}, "4 THz": {"by_the_defects": 79, "in_the_pure_crystal": 130}}}, "lowest_resonance": {"frequency_THz": 2.3}, "the_neighbours_of_the_empty_site": [{"to": "3 Zn", "distance_Å": 2.41}, {"to": "1 Zn", "distance_Å": 2.51}], "O's_neighbours_in_the_pure_crystal": [{"to": "3 Zn", "distance_Å": 1.98, "stretching_constant_eV_per_Å2": 5.6}, {"to": "1 Zn", "distance_Å": 1.99, "stretching_constant_eV_per_Å2": 5.2}]}, "PBEsol": {"mean_conductivity_at_300_K_without_free_carriers_W_per_m_K": {"pure": 44.0, "1e17 per cm³": 43.9, "1e18 per cm³": 43.2, "1e19 per cm³": 38.7, "1e20 per cm³": 24.5, "1e21 per cm³": 9.36}, "defects_per_cm3_that_lower_it_by": {"a tenth": 7.9e+18, "half": 1.4e+20}, "with_1e20_defects_per_cm3": {"fall_at_300_K_percent": 44, "added_thermal_resistivity_at_300_K_m_K_per_kW": 18, "other_conductivities_W_per_m_K": {"across c, at 300 K": {"pure": 42.8, "with_defects": 23.9}, "along c, at 300 K": {"pure": 46.3, "with_defects": 25.8}, "at 200 K": {"pure": 75.2, "with_defects": 34.1}, "at 400 K": {"pure": 30.4, "with_defects": 19.1}, "at 600 K": {"pure": 17.9, "with_defects": 13.0}, "with boundaries that limit free paths to 20 nm, at 300 K": {"pure": 10.4, "with_defects": 7.94}, "with boundaries that limit free paths to 100 nm, at 300 K": {"pure": 20.8, "with_defects": 13.3}, "with boundaries that limit free paths to 1000 nm, at 300 K": {"pure": 34.5, "with_defects": 19.2}}, "below_which_half_of_the_heat_is_carried_by_relaxation_times_at_300_K": {"frequency_THz": {"pure": 2.2}, "free_path_nm": {"pure": 110}}, "mean_scattering_rates_of_phonons_at_300_K_per_ns": {"1.5 THz": {"by_the_defects": 11, "in_the_pure_crystal": 13}, "2 THz": {"by_the_defects": 66, "in_the_pure_crystal": 22}, "3 THz": {"by_the_defects": 85, "in_the_pure_crystal": 77}, "4 THz": {"by_the_defects": 65, "in_the_pure_crystal": 120}}}, "lowest_resonance": {"frequency_THz": 2.2}, "the_neighbours_of_the_empty_site": [{"to": "3 Zn", "distance_Å": 2.4}, {"to": "1 Zn", "distance_Å": 2.47}], "O's_neighbours_in_the_pure_crystal": [{"to": "4 Zn", "distance_Å": 1.97, "stretching_constant_eV_per_Å2": 5.6}]}}, "agreement": "At 300 K, 1e20 of these defects per cm³ lower the mean conductivity by 45% in r²SCAN, 44% in HSE06 and 44% in PBEsol. So the methods agree closely on the added resistivity, whose largest value is 1.19 times the smallest. The lowest resonance is at 2.2 THz in r²SCAN, 2.3 THz in HSE06 and 2.2 THz in PBEsol.", "structure": {"host": {"cell_in_Å": {"r²SCAN": {"a": 3.241, "c": 5.22}, "HSE06": {"a": 3.255, "c": 5.244}, "PBEsol": {"a": 3.236, "c": 5.225}}, "sites_in_r²SCAN": [["Zn", "2b", 0.3333, 0.6667, -0.0003], ["O", "2b", 0.3333, 0.6667, 0.3793]], "starting_structure": "a measured one from the Crystallography Open Database"}, "nearby_atoms_in_r²SCAN_in_Å_from_the_empty_site_with_x_along_a_and_y_in_the_plane_of_a_and_b": [["Zn", 1.98, -1.15, 0.78], ["Zn", 0.0, 2.29, 0.78], ["Zn", -1.99, -1.15, 0.78], ["Zn", 0.0, 0.0, -2.51], ["O", 1.62, -0.93, 2.63], ["O", 1.64, -0.95, -2.61], ["O", 0.0, 1.87, 2.63], ["O", 0.0, 1.9, -2.61], ["O", -1.62, -0.93, 2.63], ["O", -1.64, -0.95, -2.61], ["O", -1.64, 2.81, -0.02], ["O", 1.61, -2.82, -0.02], ["O", 3.25, 0.02, -0.02], ["O", 1.64, 2.8, -0.02], ["O", -3.25, 0.02, -0.02], ["O", -1.61, -2.82, -0.02], ["Zn", 0.0, 0.0, 3.27]]}, "notes": {"on all the methods": ["These values are for this defect alone, spread at random, with no clusters or precipitates. The higher concentrations may be far more than the crystal can dissolve.", "A charged defect comes with free carriers or with other defects that balance its charge, and their own scattering is left out, as is any heat that carriers conduct. For a shallow dopant, the free carriers can scatter more than the dopant does.", "The charge's pull on the ions is included only within the supercell. In 16 tests in r²SCAN, carrying it on to 11 Å by Coulomb's law typically raised the added resistivity by about 10% (from −4 to +21%), so it's probably a little low here, unless other charges screen that pull. The rates at the lowest frequencies typically rose by half, and at most nearly threefold, while some others fell. In 56 more tests it moved the lowest resonance by over 10% in about a tenth, and at most by a factor of two.", "Spin–orbit coupling is left out.", "In r²SCAN, the added resistivity at 1e20 per cm³ changes by 4.1% without the finest mesh of wavevectors, by relaxation times, and by 0.61% if the second neighbours' own force constants come from the strain alone.", "The pure crystal's own force constants and scattering rates were calculated once beforehand, in 715 core-hours, which the runs below leave out.", "VASP prints its BRMIX warning once in a charged cell's first, rough run, since that starts from neutral atoms' density. That one is harmless."]}, "run_times": ["r²SCAN relaxation in VASP, 9 runs (71 to 191 atoms): 338 to 3,912 s each on 32 vCPUs (AMD EPYC, Intel Xeon).", "r²SCAN relaxation in VASP (71 atoms): 131 s on 16 vCPUs (AMD EPYC).", "r²SCAN force constants in VASP, 2 runs (71 atoms): 2,140 to 2,208 s each on 16 vCPUs (AMD EPYC).", "the change in the force constants, and the supercell's stability, 8 runs: 1 to 2 s each on 4 vCPUs (AMD EPYC).", "r²SCAN force constants in VASP, 5 runs (191 atoms): 2,338 to 3,838 s each on 32 vCPUs (AMD EPYC, Intel Xeon).", "the T-matrix, and the Boltzmann equation in phono3py, 3 runs: 173 to 281 s each on 16 vCPUs (AMD EPYC, Intel Xeon).", "the scattering's phase shifts, for any resonances, 3 runs: 68 to 80 s each on 16 vCPUs (AMD EPYC, Intel Xeon).", "HSE06 relaxation in VASP (71 atoms): 729 s on 32 vCPUs (Intel Xeon).", "HSE06 force constants in VASP, 5 runs (71 atoms): 1,403 to 2,299 s each on 32 vCPUs (AMD EPYC).", "PBEsol relaxation in VASP (71 atoms): 336 s on 16 vCPUs (AMD EPYC).", "PBEsol force constants in VASP (71 atoms): 1,992 s on 16 vCPUs (AMD EPYC)."]}